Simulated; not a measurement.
{"formula": "Th6CoTl2", "space_group": "P-62m", "property": "orbital make-up of the electronic states", "method": {"name": "r²SCAN, with Löwdin's projections of the states", "program": "our DFT code", "known_error": "In our tests on 61 crystals, our DFT code and VASP agreed within 0.05 eV on a centre and 1 point on a share nine times in ten, but another choice of orbitals often changes a share by 10 to 60% of itself, and typically moves a centre by 0.1 eV, or by 0.3 for an early metal's d and 0.7 for a metal's p."}, "notes": ["Our DFT code projects the states on free atoms' orbitals, made orthogonal by Löwdin's method, and our own script averages over energy, so counts and shares are approximate.", "A shell's centre is the mean energy of the middle 80% of its filled states, over all its element's atoms, and its marks are the means around their 10% and 90% points. Its count includes its share of the bonds, so a formally empty shell has one too.", "Energies are from the Fermi level, and states are counted down to −12 eV, or −17 for Th 6d, Tl 6s and Tl 6p. A shell may have gaps between its marks, so its centre is a mean and needn't be a level. Weight in a distant band can pull a mark far out, and the centre too.", "Densities of states are of both spins, and are converged to about 5%, except beside narrow peaks and in dips. Those at the Fermi level are averaged over about 0.1 eV, so beside a steep edge they take in its tail.", "The rest of the states lies in shells that aren't named, such as most elements' outer s, or in no orbital, as between the atoms. Most metals' empty p shells aren't projected on, so their neighbours' counts and shares take in part of that weight.", "The d shell of Th is wide enough to take in part of the neighbours' states, so its weight in the filled states and at the Fermi level can be too high.", "The f shell of Th is empty in the free atom, so its count is mixed in from other states, and its weight in the filled states and at the Fermi level depends much on the projection.", "These states are calculated without spin–orbit coupling, which would split Th 5f, Th 6d and Tl 6p."], "structure": {"cell": {"a": 8.932, "c": 3.732}, "sites": [["Th", "3f", 0.4004, 0, 0], ["Th", "3g", 0.7639, 0, 0.5], ["Co", "1a", 0, 0, 0], ["Tl", "2d", "1/3", "2/3", 0.5]], "relaxed_in": "r²SCAN", "starting_structure": "a calculated one from the Alexandria database"}, "values": {"filled_shells": {"Th 6d": {"electrons_per_atom": 2.9, "centre_eV": -1.62, "lower_mark_eV": -4.0, "upper_mark_eV": -0.3}, "Th 5f": {"electrons_per_atom": 0.4, "centre_eV": -1.04, "lower_mark_eV": -2.8, "upper_mark_eV": -0.1}, "Co 3d": {"electrons_per_atom": 7.8, "centre_eV": -1.88, "lower_mark_eV": -2.6, "upper_mark_eV": -1.0}, "Tl 6s": {"electrons_per_atom": 1.3, "centre_eV": -6.93, "lower_mark_eV": -7.7, "upper_mark_eV": -4.3}, "Tl 6p": {"electrons_per_atom": 1.9, "centre_eV": -1.78, "lower_mark_eV": -3.5, "upper_mark_eV": -0.4}}, "states_at_the_fermi_level_per_eV_per_atom": 1.06, "mean_states_per_eV_per_atom_in_ranges_from_the_fermi_level": {"−1.5 to 0 eV": 1.11, "−0.3 to 0 eV": 1.07, "0 to 0.3 eV": 1.11, "0 to 1.5 eV": 1.3}, "shares_at_the_fermi_level_percent": {"Th 6d": 53, "Th 5f": 22, "Tl 6p": 9, "Co 3d": 6, "Tl 6s": 1, "the rest": 10}, "states_at_the_fermi_level_per_eV_per_atom_of_its_element": {"Th 6d": 0.84, "Th 5f": 0.34, "Co 3d": 0.54, "Tl 6s": 0.035, "Tl 6p": 0.42}}, "ground_state": {"method": "r²SCAN", "program": "our DFT code", "energy_above_hull_meV_per_atom": 0, "magnetic_order": "none"}, "notes_on_the_results": {"notes": ["Within 1.5 eV of the Fermi level the density of states, per eV and atom and averaged over about 0.1 eV, is highest (1.87) at the upper end of that range. Within 1.5 eV of the Fermi level it is lowest (0.82) at −1.35 eV."]}, "run_times": {"this_property": ["Our DFT code, r²SCAN single point with density of states (9 atoms, 250 k-points, 1,458-point k-mesh for the density of states): 44 s on 16 vCPUs (Intel Xeon)."]}}